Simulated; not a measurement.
{"formula": "Cs2AgSbCl6", "space_group": "Fm-3m", "property": "large polarons", "method": {"name": "r²SCAN+rVV10, by Fröhlich's model and Feynman's solution of it, from the band masses, the Born charges and the vibrations at Γ, with the response to a field in r²SCAN", "program": "dft", "known_error": "In our tests on six simple semiconductors and halides, the electrons' coupling lay within 20% of the value that follows from measurements in five (listed by Devreese, arXiv:cond-mat/0004497) and was half of it in CuCl (whose measured phonon we took from memory), and holes, edges of d or f bands and compounds of Pb, Bi or Po weren't tested."}, "notes": ["Spin–orbit coupling is left out. Where an edge is made of the levels of Sb, other than s levels, it can change that carrier's mass severalfold, and the other values change with the mass.", "Masses are in electron masses, at the polar phonons' energy from each band edge, and α is the Fröhlich coupling. The model leaves out short-range forces, which can trap a carrier whatever its α.", "The remaining notes are on the crystal's structure and ground state.", "r²SCAN+rVV10 puts Cu's and Ag's filled d levels too high, so such a compound's gap is typically 1 to 2 eV too narrow, and can close."], "structure": {"cell": {"a": 10.616}, "sites": [["Cs", "8c", 0.25, 0.25, 0.25], ["Ag", "4a", 0, 0, 0], ["Sb", "4b", 0.5, 0.5, 0.5], ["Cl", "24e", 0.2512, 0, 0]], "relaxed_in": "r²SCAN+rVV10", "starting_structure": "a measured one from the Crystallography Open Database"}, "values": {"electron_frohlich_coupling": 2.08, "electron_polaron_binding_meV": 53, "electron_polaron_mass_m_e": 0.54, "hole_frohlich_coupling": 2.34, "hole_polaron_binding_meV": 60, "hole_polaron_mass_m_e": 0.7, "mean_longitudinal_polar_phonon_meV": 25}, "ground_state": {"method": "r²SCAN+rVV10", "program": "dft", "energy_above_hull_meV_per_atom": 0, "magnetic_order": "none"}, "notes_on_the_results": {"notes": ["ε∞ is 4.21 and ε₀ is 10.5, and 1/ε∞ − 1/ε₀, as a mean over directions, is 0.143. The longitudinal polar modes that screen most lie between 12 and 33 meV.", "Electrons, at L: the conductivity mass is 0.36, and α uses ⟨√m⟩² = 0.36. Summed over the polar modes, α is 2.08, and with a mean phonon of 25 meV the length √(ħ/2mω) is 20.5 Å. The polaron is bound by 53.2 meV, and its mass is 0.54.", "Holes, at X: the conductivity mass is 0.39, and α uses ⟨√m⟩² = 0.46. Summed over the polar modes, α is 2.34, and with a mean phonon of 25 meV the length √(ħ/2mω) is 18.2 Å. The polaron is bound by 60.1 meV, and its mass is 0.70. With the band's anisotropy, the coupling is taken to add to the polaron's mass as α = 2.84 would in a round band. By direction and band, the masses run from about 0.19 to 0.88 or more, so one mass stands for them only roughly."]}, "run_times": {"this_property": ["r²SCAN+rVV10 finite-difference Γ-point phonons with their ground state (10 atoms, 4×4×4 k-mesh): 27 s on 16 vCPUs (AMD EPYC).", "r²SCAN DFPT permittivity and Born charges with their ground state (10 atoms, 4×4×4 k-mesh, further k-points of its own for the field's response): 11 s on 16 vCPUs (AMD EPYC).", "r²SCAN+rVV10 single point with band energies (10 atoms, 3×3×3 k-mesh, bands at 35 k-points): 12 s on 4 vCPUs (AMD EPYC).", "r²SCAN+rVV10 single point with band energies (10 atoms, 3×3×3 k-mesh, bands at 56 k-points): 7 s on 16 vCPUs (AMD EPYC).", "Together these used 13 vCPU-minutes."]}}